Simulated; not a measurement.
{"formula": "Sb2Se2S", "space_group": "R-3m", "property": "barrier to an ion's migration", "of": {"ion": "Sb", "charge": 3, "mechanism": "vacancy", "path": "the easiest that leads in all three directions"}, "method": {"name": "r²SCAN+rVV10 in a supercell, on paths from nudged elastic bands in the learned potential PET-MAD", "program": "The DFT code, with UPET 0.3.1 and ASE 3.30 for the paths", "known_error": ""}, "notes": ["The barrier is the least energy, above the lowest form of one isolated vacancy, at which the hops that were found join into one network in three directions. The energy to make the vacancy, its binding to other defects, and zero-point motion are left out.", "The potential's own figures come from structures that the learned potential PET-MAD relaxed and DFT didn't. The potential was trained on r²SCAN, and has no notion of charge.", "The limiting hop is that of DFT's path, and needn't be the one that sets the potential's own barrier.", "The search follows a limited number of forms and hops, and can miss a lower path.", "Fixed settings of the search for hops, unless a run says otherwise: BFGS relaxes the defect's forms to 0.015 eV/Å or for 150 steps, whichever comes first. Each hop is first relaxed halfway along, in up to 5 of the roomiest ways past the atoms in between. Only hops that may bear on a barrier, and a few more, get a band, by one of those ways. Another way gets one only if its middle lies below that band's top, so a lower way can be missed. A band starts with 5 to 9 images between its ends, and has springs of 1 eV/Å² and the improved tangent. FIRE moves it to 0.3 eV/Å or for 25 steps, and then, with its top image climbing and looser limits for the others, to 0.04 eV/Å or for 80 steps. A band that passes a resting place is split there. A top image that hasn't settled is then moved on its own, by BFGS. A hop is given up if its ends relax to other places, if over 0.12 eV/Å is left on its top image, or if an atom jumps over 2.2 Å between images. In a larger cell BFGS relaxes each form and saddle to 0.01 eV/Å or for 110 steps, with a saddle kept from moving along its unstable mode, or along its band if none is found. It counts as lost there if its fastest atom's distance to one of its 4 nearest neighbours changes by over 0.3 Å. Any band still running 120 minutes into the search is stopped, and so is any relaxation at 180 minutes.", "Fixed settings of the denser bands in PET-MAD: up to 12 hops that still have no saddle, and may decide the easiest path or the barrier that was asked for, get such bands from two starts, and keep the lower. Those have 7 to 35 images between their ends, whatever number the run has set, and springs of 5 eV/Å². FIRE moves them whole for up to 250 steps, and only then do their top images climb, by BFGS. They are given up 220 minutes into the search, and in this potential the search's other two limits on time are 180 minutes longer than usual.", "Fixed settings of DFT's correction of a hop: it takes up to 10 quasi-Newton steps, which start from the potential's force constants and move no atom over 0.2 Å. They end once the next is predicted to change the energy by under 0.02 eV, or 0.06 after the last that is allowed, and that change is added. A saddle whose first forces reach 0.15 eV/Å (rms) is also tested by a step off it, if any step is left.", "The values leave out spin–orbit coupling.", "The remaining notes are on the crystal's structure and ground state.", "With spin–orbit coupling a gap in r²SCAN+rVV10 is usually too narrow, so it needn't be nearer the real one than the gap without."], "caution": "Some of these results are doubtful; see the notes after them.", "values": {"barrier_in_all_three_directions_eV": 1.36, "hops_calculated_in_DFT": [{"between": "two Sb sites", "length_Å": 6.0, "direction": "along c", "saddle_above_the_lowest_form_eV": 1.2}, {"between": "two Sb sites", "length_Å": 4.21, "saddle_above_the_lowest_form_eV": 1.36}], "neighbours_of_the_moving_ion": {"at_the_limiting_saddle": "3 S at 2.58 Å and 1 Se at 2.71 Å", "nearest_other_atom_there": "Sb at 3.42 Å", "nearest_S_when_it_is_on_its_lattice_site": "3 at 2.90 Å"}, "by_the_learned_potential_alone": {"barrier_in_all_three_directions_without_size_correction_eV": 1.64, "energies_along_the_limiting_hop_without_size_correction_eV": [0.0, 0.14, 0.72, 1.6, 1.33, 0.18, 0.07, 0.07, 0.0], "limiting_hop_bows_by_Å": 0.2}}, "structure": {"cell": {"a": 3.984, "c": 28.56}, "sites": [["Sb", "6c", 0, 0, 0.395], ["Se", "6c", 0, 0, 0.2169], ["S", "3a", 0, 0, 0]], "relaxed_in": "r²SCAN+rVV10", "starting_structure": "a calculated one from the Alexandria database"}, "ground_state": {"method": "r²SCAN+rVV10", "program": "dft", "energy_above_hull_meV_per_atom": 24, "magnetic_order": "none"}, "notes_on_the_results": {"notes": ["The supercell has 80 atoms and repeats every 13.2 Å, with the crystal's lattice held. The vacancy is made by removing Sb³⁺, against a uniform background charge, so no polaron goes with it. The crystal's gap is too narrow to tell whether the vacancy keeps that charge, or passes some of it to the bands.", "The barrier isn't corrected for the strain between the defect and its periodic copies, which is often worth 0.1 eV. The potential's correction, from a cell of 320 atoms (20.7 Å), wasn't applied, since the potential misses r²SCAN+rVV10's energy for a form or saddle here by over 0.2 eV. The potential's own barrier is about the same in both cells, at 1.64 and 1.61 eV. By a sum over point charges, the charge's interaction with its copies makes the barrier too high by about 1.3 eV divided by the static permittivity, which wasn't calculated.", "On the potential's vacancy and saddle, r²SCAN+rVV10 found forces of 0.11 eV/Å (rms). Relaxing them in r²SCAN+rVV10 moved atoms by up to 0.12 Å. That took 1 step for the vacancy and 1 step for the saddle.", "Of 4 candidate hops, the potential has a finished band for 3. With no correction for the cell's size, it has the limiting hop's top at 1.60 eV. The lowest hop that this calculation left to the potential is one of 3.98 Å along a, with its top at 1.15 eV. Those with no finished band include one of 5.79 Å, whose roughly relaxed middle lies at 2.80 eV.", "The easiest path, which crosses the crystal in the ab plane, takes 0.85 eV, by a calculation that rests partly on structures which only the potential relaxed.", "To the potential this lattice is squeezed, with a mean pressure of 0.9 GPa, which can shift its own values.", "In the supercell the potential has 1.15 eV for the saddle that limits its own easiest path, and on the same structures, with no atom moved, a second potential, PET-OMat, has 1.18 eV.", "The remaining notes are on the crystal's structure and ground state.", "Learned potentials relaxed some other structures of this formula and put them higher, and DFT didn't calculate them, so one may still be lower.", "In r²SCAN+rVV10, a gap as narrow as this crystal's is often half the real one, or less."]}, "run_times": {"this_property": ["The learned potential PET-MAD, relaxations and nudged elastic bands for a vacancy's hops, then single points of the smaller cell in PET-OMat (79 atoms, at least 3 paths, minima and saddles relaxed again with 319 atoms): 17 min on 16 vCPUs (AMD EPYC).", "The learned potential PET-MAD, finite-difference Hessian to precondition DFT's steps, 3 runs (79 atoms): 61 to 62 s each on 4 vCPUs (AMD EPYC), summing to 3.1 min.", "r²SCAN+rVV10 single point, 7 runs (79 atoms, 4 k-points, charged cell): 15 to 37 s each on 16 vCPUs (AMD EPYC), summing to 3.0 min.", "Together these used 5.6 vCPU-hours."]}}